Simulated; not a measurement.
{"compound": "Nb(hmds)(CH2tBu)2(C3H9NSi)", "formula": "C19H49N2NbSi3", "g_per_mol": 482.8, "ligands_with_charges_guessed_from_their_bond_lengths": {"hmds": "C[Si](C)(C)[N-][Si](C)(C)C, bound by 1 N in the start", "CH2tBu": "CC(C)(C)[CH2-], bound by 1 C in the start", "C3H9NSi": "C[Si](C)(C)[N-2], bound by 1 N in the start"}, "crystal": "This packing is hypothetical. The start is the measured structure of Ta(hmds)(CH2tBu)2(C3H9NSi) (at 173 K, Chen and Xue, 2010, doi:10.1021/om100493s; COD 4066487), with its Ta replaced by Nb. A real crystal of the compound, if there is one, may pack or join in another way, which would probably make it less volatile. As it's used here, it's in P-1 and is made of molecules, with 4 C19H49N2NbSi3 in a primitive cell.", "method": "Plane-wave PAW DFT in VASP 6.6.1, at 520 eV, without spin–orbit coupling. rev-vdW-DF2 relaxed the crystal, with its cell and in its starting symmetry unless a mode at Γ proved clearly unstable, and the free molecule. r²SCAN-D4, r²SCAN+rVV10 and, in all but the dearest crystals, PBE0-D4 are single points on those structures. The compound is taken to stay this crystal and to evaporate whole: melting, other crystal forms, the loss of a ligand and decomposition weren't calculated, so a value doesn't show that it can be sublimed. Each molecule is in a cube that keeps it over 9 Å from its images, with a dipole correction. The crystal's k-mesh is 2×2×1 for its energies, in a primitive cell of 11.5×11.8×20.2 Å, and repeats over at least 10.5 Å for its relaxation. PBE0's exact exchange is cut off at 7 Å in both phases. No larger or smaller molecule was tried in the vapour. Its vibrations weren't calculated, so it has no vapour pressure, and the crystal's stability is untested.", "known_errors": ["In a check against measurements, rev-vdW-DF2 met our marks for enthalpies and temperatures, but missed our mark for changes between like compounds. They're mostly halides, carbonyls, cyclopentadienyls and β-diketonates, with no amide or alkoxide. Some vibrations, single points and gases' shapes were redone after its first scores.", "On 69 measured crystals the enthalpy's mean error was 13% in rev-vdW-DF2, 13% in r²SCAN-D4, 19% in r²SCAN+rVV10 and 11% in PBE0-D4, with biases of +8%, +3%, +17% and +3%. Part of that is the measurements', as two of one compound differ by 13% on average, in the 39 that have several. In rev-vdW-DF2 the change between 92 like pairs was off by 14 kJ/mol (81% of its mean size), with the right sign in 40 of the 53 changes of 10 kJ/mol or more.", "On 29, the kelvins at which a measured pressure is reached were off by 8%, 12%, 8% and 12%, in that order of methods, and the pressures by a mean 1.0, 1.6, 1.0 and 1.7 powers of ten. For the 16 metal-organics, hypothetical packings included, log10 of the calculated pressure over the measured one averaged +1.2, +1.9, +0.1 and +2.4, and 9 M(acac)3's entropies of sublimation were 12 to 20% too high, which r²SCAN+rVV10's high enthalpies offset.", "Hypothetical packings were off by 24% in 25 enthalpies and 15% in 6 temperatures, in rev-vdW-DF2. The worst temperature, ZrBr4's, was off by -44%.", "A second DFT program, our DFT code, repeated 44 early crystals' static energies on the same structures. It differed by a mean 1.5% in r²SCAN+rVV10, but was always lower in rev-vdW-DF2: by 4 to 7% for compounds with carbon, and by up to 18% for halides.", "In small crystals, 680 eV (six tested) or finer grids (five) moved the static energies by 0.6% at most. Another 3 Å on the least vacuum and the mesh's least repeat (eleven) moved them by up to 0.3%, or 2% in SbI3. A larger cell for the vibrations moved six crystals' entropies by up to 1.6%, and their lowest optical modes by up to 7%, but in 39 whose first cell had forces of over 0.04 eV/Å it moved the entropy by up to 6%, and in 17 of those a low mode by 10 to 58%. ", "For a random 30 early molecules of over 35 atoms, a longer search of the gas's shapes, from another seed, gained at most 0.6 kJ/mol (0.3% of the static energy). "], "spin": {"net_unpaired_electrons": "0", "about": "No other spin of the crystal's own molecule was calculated."}, "sublimation": [{"change": "Nb(hmds)(CH2tBu)2(C3H9NSi), crystal → Nb(hmds)(CH2tBu)2(C3H9NSi), gas", "static_energy_kJ_per_mol": {"rev-vdW-DF2": 132.7, "r²SCAN-D4": 113.2, "r²SCAN+rVV10": 131.7, "PBE0-D4": 109.3, "range": "23.4 kJ/mol, 19% of their mean size"}, "enthalpy_at_298_K_kJ_per_mol_guessed_as_2RT_less": {"rev-vdW-DF2": 127.7, "r²SCAN-D4": 108.2, "r²SCAN+rVV10": 126.7, "PBE0-D4": 104.3, "range": "23.4 kJ/mol, 20% of their mean size"}}], "parts_of_the_first_static_energy_kJ_per_mol": {"parting_the_rigid_molecules_in_rev-vdW-DF2": 139.4, "their_relaxing_in_the_gas_in_rev-vdW-DF2": -6.7, "the_D4_term_of_r²SCAN-D4": 86.9, "the_D4_term_of_PBE0-D4": 134.0}, "in_rev-vdW-DF2": {"mean_bonds_Å": {"relaxed_crystal": {"Nb–N": 1.895, "Nb–C": 2.181}, "gas": {"Nb–N": 1.892, "Nb–C": 2.185}}, "crystal": {"density_g_per_cm3": 1.172, "short_contacts_between_molecules_Å": {"C···H": 2.77, "H···H": 2.2, "C···C": 3.68}, "space_group": "P-1", "hall_symbol": "-P 1", "cell_Å_and_degrees": [11.493, 11.825, 20.177, 90.018, 90.01, 94.049], "fractional_sites": "Nb 0.2522 0.6852 0.3105; Nb 0.7521 0.1853 0.1896; Si 0.1979 0.3978 0.3490; Si 0.0322 0.7296 0.4115; Si 0.1724 0.9301 0.3409; Si 0.6976 0.8978 0.1510; Si 0.5315 0.2297 0.0889; Si 0.6723 0.4302 0.1594; N 0.2183 0.5432 0.3369; N 0.1409 0.7841 0.3555; N 0.7179 0.0433 0.1631; N 0.6404 0.2842 0.1448; C 0.0633 0.5477 0.1856; C 0.0795 0.7489 0.1471; C 0.1892 0.6028 0.0884; C 0.4318 0.6650 0.4596; C 0.6137 0.7575 0.4096; C 0.5400 0.5641 0.3719; C 0.1463 0.6421 0.1564; C 0.5033 0.6797 0.3955; C 0.0387 0.3494 0.3451; C 0.2591 0.3591 0.4318; C 0.2769 0.3229 0.2820; C 0.0960 0.6416 0.4780; C 0.9174 0.6422 0.3642; C 0.9585 0.8455 0.4561; C 0.2660 0.9480 0.2641; C 0.0385 0.0084 0.3234; C 0.2543 0.9995 0.4128; C 0.2511 0.6689 0.2027; C 0.4303 0.7342 0.3418; C 0.5634 0.0480 0.3144; C 0.5801 0.2491 0.3531; C 0.6896 0.1028 0.4116; C 0.1135 0.2570 0.0903; C 0.0397 0.0639 0.1284; C 0.9317 0.1641 0.0404; C 0.6466 0.1422 0.3437; C 0.0030 0.1793 0.1045; C 0.5385 0.8493 0.1549; C 0.7589 0.8591 0.0683; C 0.7767 0.8231 0.2180; C 0.4573 0.3456 0.0448; C 0.4171 0.1419 0.1362; C 0.5952 0.1422 0.0221; C 0.7537 0.4994 0.0874; C 0.5386 0.5087 0.1771; C 0.7663 0.4480 0.2360; C 0.7514 0.1688 0.2973; C 0.9299 0.2342 0.1581; H 0.0263 0.5743 0.2330; H 0.1089 0.4702 0.1947; H 0.9906 0.5260 0.1511; H 0.1351 0.8175 0.1236; H 0.0496 0.7800 0.1953; H 0.0023 0.7314 0.1152; H 0.1156 0.5853 0.0538; H 0.2352 0.5244 0.0934; H 0.2501 0.6681 0.0658; H 0.4844 0.6313 0.4998; H 0.3542 0.6063 0.4519; H 0.4019 0.7470 0.4764; H 0.5907 0.8403 0.4290; H 0.6654 0.7729 0.3640; H 0.6698 0.7193 0.4465; H 0.5973 0.5738 0.3281; H 0.4632 0.5076 0.3583; H 0.5884 0.5223 0.4112; H 0.9860 0.3946 0.3806; H 0.0259 0.2579 0.3561; H 0.0042 0.3634 0.2951; H 0.3519 0.3887 0.4359; H 0.2526 0.2663 0.4385; H 0.2124 0.3966 0.4732; H 0.2471 0.3473 0.2325; H 0.2611 0.2300 0.2868; H 0.3717 0.3432 0.2849; H 0.1441 0.5731 0.4569; H 0.0250 0.6035 0.5093; H 0.1561 0.6935 0.5102; H 0.8756 0.6946 0.3271; H 0.8484 0.6057 0.3975; H 0.9553 0.5719 0.3380; H 0.9048 0.8050 0.4960; H 0.8998 0.8907 0.4239; H 0.0210 0.9082 0.4795; H 0.3482 0.9053 0.2646; H 0.2175 0.9220 0.2190; H 0.2923 0.0391 0.2591; H 0.0644 0.0867 0.2958; H 0.9940 0.0330 0.3690; H 0.9751 0.9578 0.2926; H 0.2850 0.0875 0.4002; H 0.1994 0.0027 0.4574; H 0.3314 0.9538 0.4260; H 0.3032 0.7451 0.1842; H 0.3101 0.5980 0.2005; H 0.4767 0.7327 0.2931; H 0.4259 0.8255 0.3537; H 0.5263 0.0747 0.2670; H 0.4907 0.0264 0.3490; H 0.6088 0.9704 0.3053; H 0.5028 0.2317 0.3850; H 0.5501 0.2803 0.3049; H 0.6358 0.3177 0.3766; H 0.7506 0.1679 0.4342; H 0.7354 0.0243 0.4065; H 0.6160 0.0853 0.4462; H 0.1696 0.2185 0.0536; H 0.1651 0.2728 0.1359; H 0.0905 0.3397 0.0707; H 0.0968 0.0740 0.1723; H 0.0883 0.0219 0.0894; H 0.9629 0.0075 0.1420; H 0.8540 0.1056 0.0481; H 0.9844 0.1299 0.0004; H 0.9020 0.2459 0.0233; H 0.5039 0.8634 0.2050; H 0.5257 0.7578 0.1439; H 0.4858 0.8944 0.1194; H 0.7124 0.8968 0.0268; H 0.7519 0.7662 0.0615; H 0.8518 0.8882 0.0643; H 0.8716 0.8437 0.2152; H 0.7613 0.7302 0.2132; H 0.7468 0.8474 0.2676; H 0.3988 0.3906 0.0771; H 0.4033 0.3053 0.0049; H 0.5195 0.4086 0.0213; H 0.4553 0.0715 0.1621; H 0.3480 0.1056 0.1029; H 0.3755 0.1941 0.1736; H 0.6550 0.1944 0.9899; H 0.5241 0.1041 0.9909; H 0.6437 0.0737 0.0430; H 0.8307 0.4536 0.0740; H 0.7846 0.5874 0.0999; H 0.6986 0.5025 0.0428; H 0.4754 0.4583 0.2083; H 0.4937 0.5332 0.1317; H 0.5649 0.5871 0.2046; H 0.7180 0.4222 0.2812; H 0.7928 0.5391 0.2410; H 0.8484 0.4051 0.2354; H 0.8103 0.0979 0.2995; H 0.8036 0.2450 0.3159; H 0.9254 0.3255 0.1458; H 0.9764 0.2334 0.2068"}, "gas": {"Nb(hmds)(CH2tBu)2(C3H9NSi)": {"search": "The learned potential OrbMol-v2 relaxed 40 shaken starts, with any groups turned, and no other isomer tried. DFT relaxed the shape that it has in the crystal's start, and the potential's lowest. They ended within 0.3 kJ/mol.", "ligand_atoms_at_bonding_distance": "Nb has 2 C and 2 N", "dipole_D": 1.4, "structure_Å": "Nb -0.478 0.111 0.348; Si 2.329 2.089 1.072; Si 1.413 -1.337 -1.931; Si -1.503 -2.308 -1.435; N 1.030 1.008 0.639; N -0.161 -1.209 -1.127; C -0.718 3.403 -1.446; C -2.166 1.708 -2.588; C -3.205 3.528 -1.222; C 1.149 -1.762 3.123; C -0.931 -1.906 4.510; C 0.122 0.321 4.089; C -2.003 2.571 -1.327; C -0.169 -1.055 3.477; C 3.261 2.673 -0.454; C 3.552 1.221 2.210; C 1.603 3.582 1.960; C 2.751 -1.712 -0.667; C 1.757 0.258 -2.860; C 1.476 -2.725 -3.209; C -3.083 -1.666 -0.615; C -1.927 -2.441 -3.264; C -1.133 -4.008 -0.717; C -1.945 1.673 -0.074; C -1.022 -0.902 2.206; H 0.166 2.755 -1.542; H -0.578 4.036 -0.554; H -0.762 4.064 -2.328; H -3.095 1.114 -2.543; H -1.321 1.011 -2.704; H -2.218 2.340 -3.490; H -3.273 4.180 -2.109; H -3.118 4.171 -0.331; H -4.149 2.965 -1.141; H 1.768 -1.917 4.023; H 1.730 -1.169 2.401; H 0.953 -2.751 2.673; H -1.148 -2.910 4.109; H -1.891 -1.434 4.778; H -0.343 -2.030 5.435; H -0.815 0.827 4.379; H 0.646 0.965 3.367; H 0.749 0.228 4.991; H 3.732 1.833 -0.988; H 4.061 3.370 -0.152; H 2.606 3.204 -1.162; H 3.080 0.889 3.147; H 4.371 1.912 2.472; H 4.002 0.339 1.728; H 0.908 4.130 1.305; H 2.402 4.278 2.264; H 1.052 3.285 2.866; H 2.801 -0.937 0.110; H 3.737 -1.779 -1.157; H 2.556 -2.678 -0.170; H 1.021 0.397 -3.670; H 2.760 0.238 -3.320; H 1.704 1.132 -2.197; H 2.525 -2.816 -3.541; H 0.870 -2.507 -4.100; H 1.176 -3.708 -2.816; H -3.026 -1.449 0.463; H -3.480 -0.777 -1.128; H -3.834 -2.467 -0.724; H -2.944 -2.853 -3.368; H -1.244 -3.100 -3.817; H -1.918 -1.451 -3.746; H -1.966 -4.705 -0.907; H -0.223 -4.448 -1.151; H -0.986 -3.948 0.374; H -2.922 1.156 0.047; H -1.823 2.312 0.831; H -1.964 -0.350 2.451; H -1.354 -1.910 1.876"}}}, "run_times": ["r²SCAN single point on a molecule, to choose its spin, in VASP (74 atoms): 76 s on 32 vCPUs (AMD EPYC).", "rev-vdW-DF2 relaxation of a crystal and its cell in VASP (296 atoms): 1,876 s on 32 vCPUs (AMD EPYC).", "single points on a crystal, up to r²SCAN+rVV10, in VASP (296 atoms): 2,220 s on 32 vCPUs (AMD EPYC).", "single points on a crystal, up to PBE0, in VASP (296 atoms): 12,317 s on 32 vCPUs (AMD EPYC).", "rev-vdW-DF2 single point on a molecule in its crystal's shape, in VASP, 2 runs (74 atoms): 162 to 257 s each on 32 vCPUs (AMD EPYC).", "a search of a molecule's shapes, with the learned potential OrbMol-v2 (74 atoms): 274 s on 8 vCPUs (AMD EPYC).", "rev-vdW-DF2 relaxation of a molecule in VASP, 2 runs (74 atoms): 656 to 903 s each on 32 vCPUs (AMD EPYC).", "single points on a molecule, up to r²SCAN+rVV10, in VASP (74 atoms): 472 s on 32 vCPUs (AMD EPYC).", "single points on a molecule, up to PBE0, in VASP (74 atoms): 250 s on 32 vCPUs (AMD EPYC)."]}